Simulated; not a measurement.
{"formula": "RbLiO", "space_group": "Pnma", "property": "lattice thermal conductivity", "of": {"temperature_K": 300}, "method": {"name": "the phonons' Boltzmann equation with three-phonon, four-phonon and isotope scattering, and wave-like tunnelling between branches, on forces from r²SCAN", "program": "The DFT code, phono3py 4.13 and FourPhonon 1.3, with our own scripts for the force constants", "known_error": "In our test of r²SCAN near 300 K on 7 crystals with such strongly damped phonons, it was typically a factor of 1.4 from the measured value, and mostly too low."}, "notes": ["The conductivity is a mean over directions, for the perfect lattice as it is at 0 K, whether or not that survives to this temperature.", "The force constants were fitted to the forces in 118 randomly displaced supercells, with Born charges found by perturbation theory with r²SCAN.", "The strongest bonds set the cubic forces' share, which says little of a loosely held atom.", "The carriers' medians are weighted by the heat that each mode carries, and that of the free path needn't be the product of the other two. These medians follow whichever modes still carry the heat, so more scattering can raise them.", "The carriers' speed along a direction is only its part that way, and the figures that name no direction are of the mean.", "Branches are counted from the lowest at each wavevector.", "The phonons' mesh has 675 wavevectors, and a listed mode's share of the heat is that of all its equivalent wavevectors together. The modes nearest Γ also stand for the longer waves that the mesh misses, so their shares, and those of the lowest frequencies, depend on the mesh. The four-phonon rates are sampled at random, so the lifetime and share of a mode that is scattered mostly that way can be far off.", "Tunnelling between branches is in the conductivity, and is left out of the shares of the heat and of the medians.", "Wavevectors q are in the reciprocal axes of the conventional cell.", "The remaining notes are on the crystal's structure and ground state.", "The gap in r²SCAN is typically 20 to 30% too narrow, by our tests."], "caution": "Some of these results are doubtful; see the notes after them.", "values": {"conductivity_W_per_m_K": 2.5, "conductivity_by_axis_W_per_m_K": {"a": 1.2, "b": 5.6, "c": 0.73}, "isotopically_pure_conductivity_W_per_m_K": 2.6, "conductivity_in_100_nm_grains_W_per_m_K": 2.4, "conductivity_by_axis_within_one_100_nm_grain_W_per_m_K": {"a": 1.1, "b": 5.4, "c": 0.66}, "frequency_below_which_heat_is_carried_in_100_nm_grains_cm-1": {"50%": 108, "90%": 411}, "percent_of_heat_by_the_lowest_three_branches_in_100_nm_grains": 21, "lattice_thermal_diffusivity_mm2_per_s": 1.2, "isochoric_heat_capacity_MJ_per_m3_K": 2.03, "heat_carriers": {"median_free_path_nm": 3.5, "median_speed_km_per_s": 2.7, "median_lifetime_ps": 1.0, "percent_of_heat_capacity_that_carries_half_the_heat": 9.6}, "heat_carriers_along_the_best_direction": {"median_speed_km_per_s": 3.1, "median_lifetime_ps": 0.8, "percent_of_heat_capacity_that_carries_half_the_heat": 6.2}, "heat_carriers_along_the_worst_direction": {"median_speed_km_per_s": 1.3, "median_lifetime_ps": 3.1, "percent_of_heat_capacity_that_carries_half_the_heat": 0.81}, "frequency_below_which_heat_is_carried_cm-1": {"50%": 106, "90%": 400}, "percent_of_heat_by_frequency_cm-1": {"0 to 50": 28, "50 to 100": 18, "100 to 150": 9, "150 to 200": 5, "200 to 250": 10, "250 to 300": 8, "300 to 350": 4, "350 to 400": 8, "400 to 450": 4, "450 to 500": 3, "over 500": 3}, "percent_of_heat_by_branch": {"1": 7, "2": 7, "3": 8, "4": 8, "5": 4, "6": 4, "7 to 36": 62}, "modes_that_carry_the_most_heat": [{"branch": 4, "at": "q = (1/9, 0, 0)", "equivalent_wavevectors": 2, "frequency_cm-1": 25, "speed_km_per_s": 4.2, "lifetime_ps": 14, "percent_of_heat": 1.1}, {"branch": 4, "at": "q = (1/9, 1/15, 0)", "equivalent_wavevectors": 4, "frequency_cm-1": 34, "speed_km_per_s": 4.1, "lifetime_ps": 7.1, "percent_of_heat": 1.0}, {"branch": 3, "at": "q = (1/9, 1/15, 1/5)", "equivalent_wavevectors": 8, "frequency_cm-1": 32, "speed_km_per_s": 3.2, "lifetime_ps": 6.1, "percent_of_heat": 1.0}, {"branch": 4, "at": "q = (0, 1/15, 0)", "equivalent_wavevectors": 2, "frequency_cm-1": 34, "speed_km_per_s": 4.6, "lifetime_ps": 8.2, "percent_of_heat": 0.9}, {"branch": 4, "at": "q = (0, 0, 1/5)", "equivalent_wavevectors": 2, "frequency_cm-1": 26, "speed_km_per_s": 3.3, "lifetime_ps": 13, "percent_of_heat": 0.9}, {"branch": 4, "at": "q = (0, 1/15, 1/5)", "equivalent_wavevectors": 4, "frequency_cm-1": 32, "speed_km_per_s": 3.9, "lifetime_ps": 5.8, "percent_of_heat": 0.8}, {"branch": 2, "at": "q = (1/9, 1/15, 0)", "equivalent_wavevectors": 4, "frequency_cm-1": 26, "speed_km_per_s": 3.5, "lifetime_ps": 7.6, "percent_of_heat": 0.8}, {"branch": 3, "at": "q = (2/9, 1/15, 1/5)", "equivalent_wavevectors": 8, "frequency_cm-1": 34, "speed_km_per_s": 3.1, "lifetime_ps": 6.1, "percent_of_heat": 0.8}], "heat_capacity_weighted_anharmonic_linewidth_percent_of_frequency": 4.8, "cubic_forces_at_classical_thermal_displacements_percent_of_harmonic": 21, "four_phonon_percent_of_heat_carrying_phonons_scattering": 19, "tunnelling_percent_of_conductivity": 10}, "structure": {"cell": {"a": 6.525, "b": 3.494, "c": 8.88}, "sites": [["Rb", "4c", 0.0027, 0.25, 0.1789], ["Li", "4c", 0.3977, 0.25, 0.0023], ["O", "4c", 0.187, 0.25, 0.5478]], "relaxed_in": "r²SCAN", "starting_structure": "a measured one from the Crystallography Open Database"}, "ground_state": {"method": "r²SCAN", "program": "dft", "energy_above_hull_meV_per_atom": 0, "magnetic_order": "none"}, "notes_on_the_results": {"notes": ["The conductivity would be 26% higher without four-phonon scattering, and 4% lower in the relaxation-time approximation.", "Our own correction for the longest sound waves, which phono3py's mesh samples poorly, gives 4% of the conductivity.", "The grains' walls are taken to scatter every phonon. The conductivity in grains includes 0.25 W/(m K) of tunnelling, which was calculated again with the walls' scattering added to the modes' widths. The values by axis within one grain include tunnelling.", "Tunnelling isn't calculated again for the mean values without four-phonon scattering and with one isotope of each element, but is held at 0.25 W/(m K).", "By the fitted force constants, the lowest optical mode at Γ is 13 cm⁻¹, moving the atoms mostly along b, with 94% of its kinetic energy on Rb; and the lowest mode of the waves that double the cell, at q = (0, 0, 1/2), is 12 cm⁻¹, moving the atoms mostly along b, with 89% of its kinetic energy on Rb. Under 40 cm⁻¹ the fit can be off by tens of cm⁻¹, and can hide a weak instability. A mode can be low because its atoms are heavy, so these shares needn't show which atom is held most loosely.", "At 300 K its phonons are strongly damped. Heat then also shifts their frequencies, which is left out, and can change the value by a third or more.", "In its harmonic spectrum, by frozen waves, a mode at Γ or on the zone's boundary is too soft, beside the calculation's noise, to be sure of its frequency or that it's real."]}, "run_times": {"this_property": ["Drawing of randomly displaced supercells: 2 s on 4 vCPUs (AMD EPYC).", "r²SCAN single point, 72 runs: from 10 s (36 atoms, 2×2×2 k-mesh) to 19 s (60 atoms, 4 k-points) on 4 vCPUs (AMD EPYC), summing to 18 min.", "r²SCAN single point, 50 runs: from 7 s (48 atoms, 2×2×2 k-mesh) to 12 s (60 atoms, 8 k-points) on 16 vCPUs (AMD EPYC), summing to 7.7 min.", "r²SCAN DFPT permittivity and Born charges with their ground state (12 atoms, 48 k-points, further k-points of its own for the field's response): 29 s on 4 vCPUs (Intel Xeon Platinum 8375C).", "phono3py and FourPhonon, phonon Boltzmann transport with three-phonon scattering and randomly sampled four-phonon processes, after a fit of force constants to given forces (12 atoms, 675 three-phonon q-points): 2.4 min on 16 vCPUs (Intel Xeon).", "Together these used 3.9 vCPU-hours."]}}